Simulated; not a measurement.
{"material": "amorphous Tm₀.₈Si₀.₂O₁.₃₇N₀.₁₅ on 4H-SiC", "family": "amorphous insulators on GaN and silicon carbide", "design": {"channel": "4H-SiC", "host": "Tm", "guest": "Si", "share": 0.2, "nitrogen": 0.1}, "what": "one periodic stack of amorphous Tm₀.₈Si₀.₂O₁.₃₇N₀.₁₅ and 4H-SiC(0001), with two interfaces", "formula": "Tm31C120H24N7O64Si128", "method": "Quenched from the melt with the learned potential PET-MAD, and partly relaxed in r²SCAN (our DFT code) with the channel's inner planes held. The barriers use this stack's line-up, HSE06 edges for the channel, and dielectric-dependent PBE0 edges for the vibrating glass. The channel is two mirrored halves, whose backs are capped with hydrogen and face each other across a gap.", "check_against_measurements": {"summary": "Barriers for holes were compared with 18 photoemission values from three groups, mostly of simple oxides on GaN. A change of insulator within one group's values was 0.63 eV off, against 1.03 eV for predicting no change, but among the metal oxides alone it was hardly better than predicting no change. Barriers for electrons failed the same check (1.6 eV off, no better than no change), and oxynitrides, the interface's own dipole and the other properties are unchecked.", "properties": {"barrier for holes": {"bar": "missed, with an error in a change of 0.63 eV, where 0.5 was allowed and predicting no change gives 1.03", "least_change_taken_as_resolved": "0.65 eV"}}, "failed": {"barrier for electrons": "an error in a change of 1.63 eV, against a bar of 0.50 and 1.60 for predicting no change"}}, "known_limit": "Against 12 measured cases on GaN and SiC, ten of this method's conduction edges were within about 0.8 eV, as often high as low. MgO's was about 3 eV too low, and that of an oxide of Al and Ti 1.5 eV too high. So a change in the barrier for electrons between insulators was no better than predicting none. Where our DFT code holds a lanthanide's 4f shell in the core, it uses pslibrary's PAW files with an added f projector. That projector was set by agreement with VASP, so a repeat in VASP isn't wholly independent.", "caveats": ["The learned potential treated Tm as Lu. DFT has Tm with its 4f shell in the core, so the edges leave out any 4f levels.", "By our own rule, a cell is partly crystallised if its cations' strongest Bragg peak is over half a perfect crystal's. Glassy ones have 0.15 to 0.4 of it, and some lie between.", "The hybrid's gaps of these glasses can miss those of real films by about 2 eV either way. Silica's is 9.9 eV against a measured 8.9 (Afanas'ev and Stesmans, 2000), and MgO's barriers on GaN are 2.3 eV for holes and 0.1 for electrons, against a measured 1.2 and 2.8 (Supardan and colleagues, 2019)."], "quench_ps": 14.1, "partly_crystallised": false, "strongest_bragg_peak_of_the_cations": 0.262, "barriers_ev": {"electrons": -0.191, "holes": 2.176}, "r2scan_gap_at_one_k_point_ev": 2.232, "largest_force_left_ev_angstrom": 0.829, "structure_from_learned_potential": {"lattice_angstrom": [[9.228, 5.328, 0.0], [-9.228, 5.328, 0.0], [0.0, 0.0, 44.584]], "sites_fractional": [["Si", 0.9986, 0.5005, 0.6131], ["Si", 0.1713, 0.8351, 0.6157], ["Si", 0.9944, 0.9985, 0.6159], ["Si", 0.165, 0.3312, 0.6131], ["Si", 0.331, 0.6647, 0.6146], ["Si", 0.3316, 0.1677, 0.6166], ["Si", 0.5014, 0.5007, 0.6151], ["Si", 0.6611, 0.8288, 0.6143], ["Si", 0.4999, 0.0005, 0.6147], ["Si", 0.6664, 0.338, 0.615], ["Si", 0.8355, 0.6673, 0.6161], ["Si", 0.8278, 0.1627, 0.6149], ["C", 0.1663, 0.6671, 0.6002], ["C", 0.3342, 0.0025, 0.6013], ["C", 0.1635, 0.1635, 0.601], ["C", 0.3334, 0.4992, 0.6006], ["C", 0.4968, 0.8325, 0.6003], ["C", 0.498, 0.333, 0.6011], ["C", 0.6681, 0.6655, 0.6008], ["C", 0.8296, 0.9982, 0.6008], ["C", 0.6657, 0.1688, 0.6011], ["C", 0.8325, 0.5015, 0.6002], ["C", 0.0015, 0.8346, 0.6022], ["C", 0.9963, 0.3305, 0.6007], ["Si", 0.1668, 0.6672, 0.5581], ["Si", 0.3334, 0.0006, 0.5587], ["Si", 0.1661, 0.1655, 0.5585], ["Si", 0.3337, 0.5, 0.5582], ["Si", 0.4992, 0.8332, 0.5582], ["Si", 0.4994, 0.3331, 0.5586], ["Si", 0.6671, 0.6662, 0.5584], ["Si", 0.8328, 0.9998, 0.5584], ["Si", 0.6665, 0.1671, 0.5584], ["Si", 0.8329, 0.5005, 0.5581], ["Si", 0.0002, 0.8336, 0.559], ["Si", 0.999, 0.3324, 0.5581], ["C", 0.1667, 0.5, 0.5442], ["C", 0.3333, 0.8333, 0.5442], ["C", 0.1667, 1.0, 0.5442], ["C", 0.3333, 0.3333, 0.5442], ["C", 0.5, 0.6667, 0.5442], ["C", 0.5, 0.1667, 0.5442], ["C", 0.6667, 0.5, 0.5442], ["C", 0.8333, 0.8333, 0.5442], ["C", 0.6667, 1.0, 0.5442], ["C", 0.8333, 0.3333, 0.5442], ["C", 0.0, 0.6667, 0.5442], ["C", 0.0, 0.1667, 0.5442], ["Si", 0.1667, 0.5, 0.5017], ["Si", 0.3333, 0.8333, 0.5017], ["Si", 0.1667, 1.0, 0.5017], ["Si", 0.3333, 0.3333, 0.5017], ["Si", 0.5, 0.6667, 0.5017], ["Si", 0.5, 0.1667, 0.5017], ["Si", 0.6667, 0.5, 0.5017], ["Si", 0.8333, 0.8333, 0.5017], ["Si", 0.6667, 1.0, 0.5017], ["Si", 0.8333, 0.3333, 0.5017], ["Si", 0.0, 0.6667, 0.5017], ["Si", 0.0, 0.1667, 0.5017], ["C", 0.1667, 0.6667, 0.4876], ["C", 0.3333, 0.0, 0.4876], ["C", 0.1667, 0.1667, 0.4876], ["C", 0.3333, 0.5, 0.4876], ["C", 0.5, 0.8333, 0.4876], ["C", 0.5, 0.3333, 0.4876], ["C", 0.6667, 0.6667, 0.4876], ["C", 0.8333, 0.0, 0.4876], ["C", 0.6667, 0.1667, 0.4876], ["C", 0.8333, 0.5, 0.4876], ["C", 0.0, 0.8333, 0.4876], ["C", 0.0, 0.3333, 0.4876], ["Si", 0.1667, 0.6667, 0.4452], ["Si", 0.3333, 0.0, 0.4452], ["Si", 0.1667, 0.1667, 0.4452], ["Si", 0.3333, 0.5, 0.4452], ["Si", 0.5, 0.8333, 0.4452], ["Si", 0.5, 0.3333, 0.4452], ["Si", 0.6667, 0.6667, 0.4452], ["Si", 0.8333, 0.0, 0.4452], ["Si", 0.6667, 0.1667, 0.4452], ["Si", 0.8333, 0.5, 0.4452], ["Si", 0.0, 0.8333, 0.4452], ["Si", 0.0, 0.3333, 0.4452], ["C", 1.0, 0.5, 0.4312], ["C", 0.1667, 0.8333, 0.4312], ["C", 0.0, 0.0, 0.4312], ["C", 0.1667, 0.3333, 0.4312], ["C", 0.3333, 0.6667, 0.4312], ["C", 0.3333, 0.1667, 0.4312], ["C", 0.5, 0.5, 0.4312], ["C", 0.6667, 0.8333, 0.4312], ["C", 0.5, 1.0, 0.4312], ["C", 0.6667, 0.3333, 0.4312], ["C", 0.8333, 0.6667, 0.4312], ["C", 0.8333, 0.1667, 0.4312], ["Si", 1.0, 0.5, 0.3888], ["Si", 0.1667, 0.8333, 0.3888], ["Si", 0.0, 0.0, 0.3888], ["Si", 0.1667, 0.3333, 0.3888], ["Si", 0.3333, 0.6667, 0.3888], ["Si", 0.3333, 0.1667, 0.3888], ["Si", 0.5, 0.5, 0.3888], ["Si", 0.6667, 0.8333, 0.3888], ["Si", 0.5, 1.0, 0.3888], ["Si", 0.6667, 0.3333, 0.3888], ["Si", 0.8333, 0.6667, 0.3888], ["Si", 0.8333, 0.1667, 0.3888], ["C", 0.1667, 0.6667, 0.3746], ["C", 0.3333, 0.0, 0.3746], ["C", 0.1667, 0.1667, 0.3746], ["C", 0.3333, 0.5, 0.3746], ["C", 0.5, 0.8333, 0.3746], ["C", 0.5, 0.3333, 0.3746], ["C", 0.6667, 0.6667, 0.3746], ["C", 0.8333, 0.0, 0.3746], ["C", 0.6667, 0.1667, 0.3746], ["C", 0.8333, 0.5, 0.3746], ["C", 0.0, 0.8333, 0.3746], ["C", 0.0, 0.3333, 0.3746], ["H", 0.1667, 0.6667, 0.3506], ["H", 0.3333, 0.0, 0.3506], ["H", 0.1667, 0.1667, 0.3506], ["H", 0.3333, 0.5, 0.3506], ["H", 0.5, 0.8333, 0.3506], ["H", 0.5, 0.3333, 0.3506], ["H", 0.6667, 0.6667, 0.3506], ["H", 0.8333, 0.0, 0.3506], ["H", 0.6667, 0.1667, 0.3506], ["H", 0.8333, 0.5, 0.3506], ["H", 0.0, 0.8333, 0.3506], ["H", 0.0, 0.3333, 0.3506], ["Si", 0.002, 0.5063, 0.999], ["Si", 0.1684, 0.8395, 0.9995], ["Si", 0.9971, 0.0102, 0.9993], ["Si", 0.1658, 0.3401, 0.9989], ["Si", 0.3314, 0.6718, 0.0057], ["Si", 0.3324, 0.1731, 0.9996], ["Si", 0.4966, 0.509, 0.9985], ["Si", 0.6648, 0.8399, 0.9988], ["Si", 0.4987, 0.0045, 0.9992], ["Si", 0.6671, 0.3393, 0.9988], ["Si", 0.8379, 0.6783, 0.9992], ["Si", 0.8321, 0.1744, 0.9988], ["C", 0.1631, 0.6719, 0.015], ["C", 0.3326, 0.0054, 0.0137], ["C", 0.1657, 0.1728, 0.0136], ["C", 0.332, 0.5029, 0.0154], ["C", 0.5008, 0.8402, 0.0154], ["C", 0.5007, 0.3413, 0.0126], ["C", 0.6672, 0.6724, 0.0132], ["C", 0.8304, 0.0062, 0.0134], ["C", 0.6656, 0.1727, 0.0134], ["C", 0.8344, 0.5065, 0.0126], ["C", 0.0028, 0.8432, 0.0133], ["C", 0.9992, 0.3391, 0.0135], ["Si", 0.1651, 0.6674, 0.0571], ["Si", 0.333, 0.0008, 0.0562], ["Si", 0.1663, 0.1675, 0.0561], ["Si", 0.3334, 0.4994, 0.057], ["Si", 0.5012, 0.8354, 0.057], ["Si", 0.5004, 0.3351, 0.0558], ["Si", 0.6666, 0.6675, 0.0559], ["Si", 0.8326, 0.0009, 0.056], ["Si", 0.6666, 0.1677, 0.056], ["Si", 0.8332, 0.5007, 0.0558], ["Si", 0.0006, 0.8353, 0.0561], ["Si", 0.9998, 0.3342, 0.056], ["C", 0.1667, 0.5, 0.0705], ["C", 0.3333, 0.8333, 0.0705], ["C", 0.1667, 1.0, 0.0705], ["C", 0.3333, 0.3333, 0.0705], ["C", 0.5, 0.6667, 0.0705], ["C", 0.5, 0.1667, 0.0705], ["C", 0.6667, 0.5, 0.0705], ["C", 0.8333, 0.8333, 0.0705], ["C", 0.6667, 1.0, 0.0705], ["C", 0.8333, 0.3333, 0.0705], ["C", 0.0, 0.6667, 0.0705], ["C", 0.0, 0.1667, 0.0705], ["Si", 0.1667, 0.5, 0.1129], ["Si", 0.3333, 0.8333, 0.1129], ["Si", 0.1667, 1.0, 0.1129], ["Si", 0.3333, 0.3333, 0.1129], ["Si", 0.5, 0.6667, 0.1129], ["Si", 0.5, 0.1667, 0.1129], ["Si", 0.6667, 0.5, 0.1129], ["Si", 0.8333, 0.8333, 0.1129], ["Si", 0.6667, 1.0, 0.1129], ["Si", 0.8333, 0.3333, 0.1129], ["Si", 0.0, 0.6667, 0.1129], ["Si", 0.0, 0.1667, 0.1129], ["C", 0.1667, 0.6667, 0.1271], ["C", 0.3333, 0.0, 0.1271], ["C", 0.1667, 0.1667, 0.1271], ["C", 0.3333, 0.5, 0.1271], ["C", 0.5, 0.8333, 0.1271], ["C", 0.5, 0.3333, 0.1271], ["C", 0.6667, 0.6667, 0.1271], ["C", 0.8333, 0.0, 0.1271], ["C", 0.6667, 0.1667, 0.1271], ["C", 0.8333, 0.5, 0.1271], ["C", 0.0, 0.8333, 0.1271], ["C", 0.0, 0.3333, 0.1271], ["Si", 0.1667, 0.6667, 0.1694], ["Si", 0.3333, 0.0, 0.1694], ["Si", 0.1667, 0.1667, 0.1694], ["Si", 0.3333, 0.5, 0.1694], ["Si", 0.5, 0.8333, 0.1694], ["Si", 0.5, 0.3333, 0.1694], ["Si", 0.6667, 0.6667, 0.1694], ["Si", 0.8333, 0.0, 0.1694], ["Si", 0.6667, 0.1667, 0.1694], ["Si", 0.8333, 0.5, 0.1694], ["Si", 0.0, 0.8333, 0.1694], ["Si", 0.0, 0.3333, 0.1694], ["C", 1.0, 0.5, 0.1834], ["C", 0.1667, 0.8333, 0.1834], ["C", 0.0, 0.0, 0.1834], ["C", 0.1667, 0.3333, 0.1834], ["C", 0.3333, 0.6667, 0.1834], ["C", 0.3333, 0.1667, 0.1834], ["C", 0.5, 0.5, 0.1834], ["C", 0.6667, 0.8333, 0.1834], ["C", 0.5, 1.0, 0.1834], ["C", 0.6667, 0.3333, 0.1834], ["C", 0.8333, 0.6667, 0.1834], ["C", 0.8333, 0.1667, 0.1834], ["Si", 1.0, 0.5, 0.2259], ["Si", 0.1667, 0.8333, 0.2259], ["Si", 0.0, 0.0, 0.2259], ["Si", 0.1667, 0.3333, 0.2259], ["Si", 0.3333, 0.6667, 0.2259], ["Si", 0.3333, 0.1667, 0.2259], ["Si", 0.5, 0.5, 0.2259], ["Si", 0.6667, 0.8333, 0.2259], ["Si", 0.5, 1.0, 0.2259], ["Si", 0.6667, 0.3333, 0.2259], ["Si", 0.8333, 0.6667, 0.2259], ["Si", 0.8333, 0.1667, 0.2259], ["C", 0.1667, 0.6667, 0.24], ["C", 0.3333, 0.0, 0.24], ["C", 0.1667, 0.1667, 0.24], ["C", 0.3333, 0.5, 0.24], ["C", 0.5, 0.8333, 0.24], ["C", 0.5, 0.3333, 0.24], ["C", 0.6667, 0.6667, 0.24], ["C", 0.8333, 0.0, 0.24], ["C", 0.6667, 0.1667, 0.24], ["C", 0.8333, 0.5, 0.24], ["C", 0.0, 0.8333, 0.24], ["C", 0.0, 0.3333, 0.24], ["H", 0.1667, 0.6667, 0.264], ["H", 0.3333, 0.0, 0.264], ["H", 0.1667, 0.1667, 0.264], ["H", 0.3333, 0.5, 0.264], ["H", 0.5, 0.8333, 0.264], ["H", 0.5, 0.3333, 0.264], ["H", 0.6667, 0.6667, 0.264], ["H", 0.8333, 0.0, 0.264], ["H", 0.6667, 0.1667, 0.264], ["H", 0.8333, 0.5, 0.264], ["H", 0.0, 0.8333, 0.264], ["H", 0.0, 0.3333, 0.264], ["Tm", 0.0406, 0.8976, 0.9339], ["Tm", 0.095, 0.3666, 0.8707], ["O", 0.6683, 0.3506, 0.6518], ["O", 0.4913, 0.4703, 0.8179], ["N", 0.6422, 0.8325, 0.9603], ["O", 0.1421, 0.2891, 0.7052], ["O", 0.8233, 0.5507, 0.902], ["O", 0.3273, 0.6574, 0.6512], ["Tm", 0.9994, 0.1893, 0.7419], ["O", 0.8278, 0.1998, 0.7155], ["N", 0.4744, 0.7894, 0.7776], ["Tm", 0.8528, 0.8298, 0.8607], ["O", 0.6361, 0.9304, 0.8886], ["Tm", 0.3326, 0.4813, 0.6803], ["N", 0.3227, 0.4428, 0.8834], ["N", 0.9146, 0.5437, 0.7836], ["Tm", 0.6793, 0.5254, 0.9373], ["O", 0.6309, 0.6533, 0.8611], ["O", 0.9513, 0.9922, 0.7182], ["O", 0.2448, 0.1001, 0.7276], ["N", 0.4857, 0.5289, 0.9588], ["O", 0.6711, 0.3599, 0.7136], ["Tm", 0.7455, 0.5252, 0.8098], ["Tm", 0.4676, 0.2643, 0.735], ["O", 0.6786, 0.1865, 0.9061], ["O", 0.973, 0.379, 0.8265], ["O", 0.4929, 0.0088, 0.9631], ["Si", 0.4068, 0.3032, 0.8085], ["O", 0.187, 0.8328, 0.6523], ["O", 0.8793, 0.632, 0.7172], ["Si", 0.9703, 0.6221, 0.8808], ["O", 0.5068, 0.3477, 0.9115], ["O", 0.2109, 0.8384, 0.7146], ["O", 0.337, 0.1815, 0.9629], ["O", 0.9973, 0.4999, 0.6497], ["O", 0.3753, 0.0126, 0.7647], ["O", 0.3115, 0.8737, 0.8188], ["O", 0.4036, 0.6997, 0.9206], ["Tm", 0.4759, 0.1444, 0.9322], ["Tm", 0.078, 0.7707, 0.8058], ["Si", 0.603, 0.0593, 0.8811], ["O", 0.8451, 0.6628, 0.6533], ["N", 0.9202, 0.6583, 0.8453], ["Tm", 0.0285, 0.6705, 0.6816], ["O", 0.6504, 0.8181, 0.6501], ["Si", 0.481, 0.6877, 0.9516], ["O", 0.0087, 0.3656, 0.7679], ["O", 0.3337, 0.6723, 0.9691], ["O", 0.9624, 0.227, 0.9047], ["O", 0.4008, 0.6968, 0.8335], ["Tm", 0.8759, 0.7911, 0.7431], ["Tm", 0.8741, 0.4381, 0.7372], ["O", 0.8175, 0.1571, 0.6529], ["Tm", 0.6478, 0.1858, 0.6807], ["Tm", 0.4633, 0.692, 0.8776], ["O", 0.1612, 0.3285, 0.65], ["Tm", 0.8833, 0.3513, 0.9269], ["O", 0.1769, 0.6216, 0.7979], ["O", 0.8811, 0.8917, 0.9046], ["O", 0.583, 0.894, 0.7106], ["O", 0.5226, 0.2952, 0.7854], ["Tm", 0.5672, 0.0063, 0.7467], ["O", 0.0442, 0.1779, 0.8399], ["O", 0.5065, 0.0042, 0.6517], ["Si", 0.2342, 0.9516, 0.7412], ["O", 0.0148, 0.5145, 0.9616], ["Tm", 0.241, 0.9974, 0.8703], ["O", 0.169, 0.8309, 0.9619], ["Tm", 0.5977, 0.727, 0.8108], ["O", 0.4846, 0.0844, 0.7126], ["O", 0.2433, 0.2253, 0.7962], ["O", 0.7318, 0.6816, 0.7822], ["Tm", 0.9954, 0.3344, 0.6778], ["O", 0.5061, 0.5036, 0.6522], ["Si", 0.0863, 0.1081, 0.8125], ["O", 0.034, 0.5026, 0.7065], ["O", 0.9702, 0.0776, 0.7858], ["O", 0.6852, 0.1343, 0.7845], ["O", 0.0918, 0.8736, 0.7636], ["O", 0.7014, 0.7313, 0.7109], ["Tm", 0.8031, 0.014, 0.9294], ["O", 0.6702, 0.3445, 0.9609], ["Tm", 0.8311, 0.1354, 0.8183], ["Tm", 0.1893, 0.6727, 0.9333], ["O", 0.1693, 0.3459, 0.9628], ["O", 0.9793, 0.9974, 0.6531], ["O", 0.224, 0.0904, 0.9086], ["O", 0.6438, 0.115, 0.8461], ["O", 0.0922, 0.7942, 0.8939], ["Tm", 0.153, 0.1117, 0.6839], ["O", 0.0913, 0.9691, 0.8283], ["O", 0.4674, 0.4553, 0.7172], ["O", 0.7628, 0.914, 0.8292], ["O", 0.4306, 0.0079, 0.8864], ["N", 0.0582, 0.5327, 0.8926], ["Tm", 0.3772, 0.8329, 0.6839], ["O", 0.3418, 0.6397, 0.7088], ["O", 0.8318, 0.183, 0.962], ["O", 0.8529, 0.6931, 0.9624], ["Si", 0.015, 0.4682, 0.7952], ["Tm", 0.2915, 0.3164, 0.9302], ["Tm", 0.4978, 0.0898, 0.8092], ["O", 0.3221, 0.1699, 0.6531], ["Tm", 0.493, 0.418, 0.8691], ["O", 0.9846, 0.0172, 0.9625], ["Tm", 0.5081, 0.6766, 0.7349], ["Tm", 0.6735, 0.5366, 0.6863], ["O", 0.4062, 0.2084, 0.8382], ["Tm", 0.7753, 0.9333, 0.6853], ["Si", 0.346, 0.7473, 0.8045]]}, "structure_after_r2scan": {"lattice_angstrom": [[9.228, 5.328, 0.0], [-9.228, 5.328, 0.0], [0.0, 0.0, 44.584]], "sites_fractional": [["Si", 0.9906, 0.4932, 0.6142], ["Si", 0.1607, 0.8359, 0.6162], ["Si", 0.9937, 0.0015, 0.6153], ["Si", 0.1678, 0.3367, 0.6121], ["Si", 0.3223, 0.6662, 0.6151], ["Si", 0.3303, 0.1704, 0.616], ["Si", 0.5024, 0.5026, 0.6154], ["Si", 0.6548, 0.8312, 0.6149], ["Si", 0.493, 0.9977, 0.6142], ["Si", 0.6617, 0.3352, 0.6139], ["Si", 0.8301, 0.6715, 0.6164], ["Si", 0.8274, 0.1629, 0.613], ["C", 0.157, 0.6658, 0.6012], ["C", 0.3283, 0.0015, 0.6017], ["C", 0.1627, 0.166, 0.6007], ["C", 0.3349, 0.5049, 0.6008], ["C", 0.4912, 0.8314, 0.6003], ["C", 0.4957, 0.3337, 0.6006], ["C", 0.6647, 0.6694, 0.6011], ["C", 0.8262, 0.9965, 0.6006], ["C", 0.662, 0.1668, 0.6006], ["C", 0.8286, 0.5026, 0.6012], ["C", 0.996, 0.8358, 0.6015], ["C", 0.9961, 0.3305, 0.5998], ["Si", 0.1648, 0.6668, 0.5586], ["Si", 0.3321, 0.0002, 0.5588], ["Si", 0.166, 0.1658, 0.5583], ["Si", 0.3347, 0.5016, 0.5583], ["Si", 0.4982, 0.8325, 0.5582], ["Si", 0.4989, 0.3332, 0.5583], ["Si", 0.6664, 0.6671, 0.5586], ["Si", 0.8322, 0.9988, 0.5582], ["Si", 0.6656, 0.1666, 0.5581], ["Si", 0.8326, 0.5012, 0.5585], ["Si", 0.9992, 0.8335, 0.5588], ["Si", 0.9992, 0.3327, 0.5577], ["C", 0.1667, 0.5, 0.5442], ["C", 0.3333, 0.8333, 0.5442], ["C", 0.1667, 1.0, 0.5442], ["C", 0.3333, 0.3333, 0.5442], ["C", 0.5, 0.6667, 0.5442], ["C", 0.5, 0.1667, 0.5442], ["C", 0.6667, 0.5, 0.5442], ["C", 0.8333, 0.8333, 0.5442], ["C", 0.6667, 1.0, 0.5442], ["C", 0.8333, 0.3333, 0.5442], ["C", 0.0, 0.6667, 0.5442], ["C", 0.0, 0.1667, 0.5442], ["Si", 0.1667, 0.5, 0.5017], ["Si", 0.3333, 0.8333, 0.5017], ["Si", 0.1667, 1.0, 0.5017], ["Si", 0.3333, 0.3333, 0.5017], ["Si", 0.5, 0.6667, 0.5017], ["Si", 0.5, 0.1667, 0.5017], ["Si", 0.6667, 0.5, 0.5017], ["Si", 0.8333, 0.8333, 0.5017], ["Si", 0.6667, 1.0, 0.5017], ["Si", 0.8333, 0.3333, 0.5017], ["Si", 0.0, 0.6667, 0.5017], ["Si", 0.0, 0.1667, 0.5017], ["C", 0.1667, 0.6667, 0.4876], ["C", 0.3333, 0.0, 0.4876], ["C", 0.1667, 0.1667, 0.4876], ["C", 0.3333, 0.5, 0.4876], ["C", 0.5, 0.8333, 0.4876], ["C", 0.5, 0.3333, 0.4876], ["C", 0.6667, 0.6667, 0.4876], ["C", 0.8333, 0.0, 0.4876], ["C", 0.6667, 0.1667, 0.4876], ["C", 0.8333, 0.5, 0.4876], ["C", 0.0, 0.8333, 0.4876], ["C", 0.0, 0.3333, 0.4876], ["Si", 0.1667, 0.6667, 0.4452], ["Si", 0.3333, 0.0, 0.4452], ["Si", 0.1667, 0.1667, 0.4452], ["Si", 0.3333, 0.5, 0.4452], ["Si", 0.5, 0.8333, 0.4452], ["Si", 0.5, 0.3333, 0.4452], ["Si", 0.6667, 0.6667, 0.4452], ["Si", 0.8333, 0.0, 0.4452], ["Si", 0.6667, 0.1667, 0.4452], ["Si", 0.8333, 0.5, 0.4452], ["Si", 0.0, 0.8333, 0.4452], ["Si", 0.0, 0.3333, 0.4452], ["C", 1.0, 0.5, 0.4312], ["C", 0.1667, 0.8333, 0.4312], ["C", 0.0, 0.0, 0.4312], ["C", 0.1667, 0.3333, 0.4312], ["C", 0.3333, 0.6667, 0.4312], ["C", 0.3333, 0.1667, 0.4312], ["C", 0.5, 0.5, 0.4312], ["C", 0.6667, 0.8333, 0.4312], ["C", 0.5, 1.0, 0.4312], ["C", 0.6667, 0.3333, 0.4312], ["C", 0.8333, 0.6667, 0.4312], ["C", 0.8333, 0.1667, 0.4312], ["Si", 1.0, 0.5, 0.3888], ["Si", 0.1667, 0.8333, 0.3888], ["Si", 0.0, 0.0, 0.3888], ["Si", 0.1667, 0.3333, 0.3888], ["Si", 0.3333, 0.6667, 0.3888], ["Si", 0.3333, 0.1667, 0.3888], ["Si", 0.5, 0.5, 0.3888], ["Si", 0.6667, 0.8333, 0.3888], ["Si", 0.5, 1.0, 0.3888], ["Si", 0.6667, 0.3333, 0.3888], ["Si", 0.8333, 0.6667, 0.3888], ["Si", 0.8333, 0.1667, 0.3888], ["C", 0.1667, 0.6667, 0.3746], ["C", 0.3333, 0.0, 0.3746], ["C", 0.1667, 0.1667, 0.3746], ["C", 0.3333, 0.5, 0.3746], ["C", 0.5, 0.8333, 0.3746], ["C", 0.5, 0.3333, 0.3746], ["C", 0.6667, 0.6667, 0.3746], ["C", 0.8333, 0.0, 0.3746], ["C", 0.6667, 0.1667, 0.3746], ["C", 0.8333, 0.5, 0.3746], ["C", 0.0, 0.8333, 0.3746], ["C", 0.0, 0.3333, 0.3746], ["H", 0.1667, 0.6667, 0.3506], ["H", 0.3333, 0.0, 0.3506], ["H", 0.1667, 0.1667, 0.3506], ["H", 0.3333, 0.5, 0.3506], ["H", 0.5, 0.8333, 0.3506], ["H", 0.5, 0.3333, 0.3506], ["H", 0.6667, 0.6667, 0.3506], ["H", 0.8333, 0.0, 0.3506], ["H", 0.6667, 0.1667, 0.3506], ["H", 0.8333, 0.5, 0.3506], ["H", 0.0, 0.8333, 0.3506], ["H", 0.0, 0.3333, 0.3506], ["Si", 0.0032, 0.501, 0.9992], ["Si", 0.1718, 0.8342, 0.9998], ["Si", 0.0, 0.0057, 0.9995], ["Si", 0.168, 0.3368, 0.999], ["Si", 0.3345, 0.6678, 0.006], ["Si", 0.3348, 0.1682, 0.0], ["Si", 0.5, 0.5035, 0.999], ["Si", 0.6662, 0.8345, 0.9992], ["Si", 0.5007, 0.9996, 0.9999], ["Si", 0.6696, 0.3337, 0.9991], ["Si", 0.8406, 0.6739, 0.9994], ["Si", 0.8345, 0.169, 0.999], ["C", 0.1655, 0.667, 0.0149], ["C", 0.3346, 0.0013, 0.0139], ["C", 0.168, 0.1694, 0.0134], ["C", 0.3343, 0.4991, 0.0155], ["C", 0.5027, 0.8364, 0.0157], ["C", 0.5029, 0.3365, 0.0128], ["C", 0.67, 0.6685, 0.0134], ["C", 0.8329, 0.0018, 0.0134], ["C", 0.6682, 0.1682, 0.0135], ["C", 0.8362, 0.5026, 0.0127], ["C", 0.0056, 0.8393, 0.0132], ["C", 0.0008, 0.3348, 0.0135], ["Si", 0.1654, 0.6665, 0.0571], ["Si", 0.3331, 1.0, 0.0563], ["Si", 0.1666, 0.167, 0.056], ["Si", 0.3336, 0.4986, 0.0571], ["Si", 0.5015, 0.8348, 0.0572], ["Si", 0.5008, 0.3343, 0.0559], ["Si", 0.6671, 0.6667, 0.0559], ["Si", 0.8328, 0.0001, 0.056], ["Si", 0.667, 0.167, 0.0561], ["Si", 0.8336, 0.5, 0.0558], ["Si", 0.0012, 0.8348, 0.0561], ["Si", 1.0, 0.3334, 0.056], ["C", 0.1667, 0.5, 0.0705], ["C", 0.3333, 0.8333, 0.0705], ["C", 0.1667, 1.0, 0.0705], ["C", 0.3333, 0.3333, 0.0705], ["C", 0.5, 0.6667, 0.0705], ["C", 0.5, 0.1667, 0.0705], ["C", 0.6667, 0.5, 0.0705], ["C", 0.8333, 0.8333, 0.0705], ["C", 0.6667, 1.0, 0.0705], ["C", 0.8333, 0.3333, 0.0705], ["C", 0.0, 0.6667, 0.0705], ["C", 0.0, 0.1667, 0.0705], ["Si", 0.1667, 0.5, 0.1129], ["Si", 0.3333, 0.8333, 0.1129], ["Si", 0.1667, 1.0, 0.1129], ["Si", 0.3333, 0.3333, 0.1129], ["Si", 0.5, 0.6667, 0.1129], ["Si", 0.5, 0.1667, 0.1129], ["Si", 0.6667, 0.5, 0.1129], ["Si", 0.8333, 0.8333, 0.1129], ["Si", 0.6667, 1.0, 0.1129], ["Si", 0.8333, 0.3333, 0.1129], ["Si", 0.0, 0.6667, 0.1129], ["Si", 0.0, 0.1667, 0.1129], ["C", 0.1667, 0.6667, 0.1271], ["C", 0.3333, 0.0, 0.1271], ["C", 0.1667, 0.1667, 0.1271], ["C", 0.3333, 0.5, 0.1271], ["C", 0.5, 0.8333, 0.1271], ["C", 0.5, 0.3333, 0.1271], ["C", 0.6667, 0.6667, 0.1271], ["C", 0.8333, 0.0, 0.1271], ["C", 0.6667, 0.1667, 0.1271], ["C", 0.8333, 0.5, 0.1271], ["C", 0.0, 0.8333, 0.1271], ["C", 0.0, 0.3333, 0.1271], ["Si", 0.1667, 0.6667, 0.1694], ["Si", 0.3333, 0.0, 0.1694], ["Si", 0.1667, 0.1667, 0.1694], ["Si", 0.3333, 0.5, 0.1694], ["Si", 0.5, 0.8333, 0.1694], ["Si", 0.5, 0.3333, 0.1694], ["Si", 0.6667, 0.6667, 0.1694], ["Si", 0.8333, 0.0, 0.1694], ["Si", 0.6667, 0.1667, 0.1694], ["Si", 0.8333, 0.5, 0.1694], ["Si", 0.0, 0.8333, 0.1694], ["Si", 0.0, 0.3333, 0.1694], ["C", 1.0, 0.5, 0.1834], ["C", 0.1667, 0.8333, 0.1834], ["C", 0.0, 0.0, 0.1834], ["C", 0.1667, 0.3333, 0.1834], ["C", 0.3333, 0.6667, 0.1834], ["C", 0.3333, 0.1667, 0.1834], ["C", 0.5, 0.5, 0.1834], ["C", 0.6667, 0.8333, 0.1834], ["C", 0.5, 1.0, 0.1834], ["C", 0.6667, 0.3333, 0.1834], ["C", 0.8333, 0.6667, 0.1834], ["C", 0.8333, 0.1667, 0.1834], ["Si", 1.0, 0.5, 0.2259], ["Si", 0.1667, 0.8333, 0.2259], ["Si", 0.0, 0.0, 0.2259], ["Si", 0.1667, 0.3333, 0.2259], ["Si", 0.3333, 0.6667, 0.2259], ["Si", 0.3333, 0.1667, 0.2259], ["Si", 0.5, 0.5, 0.2259], ["Si", 0.6667, 0.8333, 0.2259], ["Si", 0.5, 1.0, 0.2259], ["Si", 0.6667, 0.3333, 0.2259], ["Si", 0.8333, 0.6667, 0.2259], ["Si", 0.8333, 0.1667, 0.2259], ["C", 0.1667, 0.6667, 0.24], ["C", 0.3333, 0.0, 0.24], ["C", 0.1667, 0.1667, 0.24], ["C", 0.3333, 0.5, 0.24], ["C", 0.5, 0.8333, 0.24], ["C", 0.5, 0.3333, 0.24], ["C", 0.6667, 0.6667, 0.24], ["C", 0.8333, 0.0, 0.24], ["C", 0.6667, 0.1667, 0.24], ["C", 0.8333, 0.5, 0.24], ["C", 0.0, 0.8333, 0.24], ["C", 0.0, 0.3333, 0.24], ["H", 0.1667, 0.6667, 0.264], ["H", 0.3333, 0.0, 0.264], ["H", 0.1667, 0.1667, 0.264], ["H", 0.3333, 0.5, 0.264], ["H", 0.5, 0.8333, 0.264], ["H", 0.5, 0.3333, 0.264], ["H", 0.6667, 0.6667, 0.264], ["H", 0.8333, 0.0, 0.264], ["H", 0.6667, 0.1667, 0.264], ["H", 0.8333, 0.5, 0.264], ["H", 0.0, 0.8333, 0.264], ["H", 0.0, 0.3333, 0.264], ["Tm", 0.0488, 0.8868, 0.935], ["Tm", 0.1087, 0.3428, 0.8704], ["O", 0.6598, 0.3354, 0.6508], ["O", 0.5128, 0.4368, 0.8171], ["N", 0.6445, 0.8235, 0.9608], ["O", 0.1528, 0.2177, 0.702], ["O", 0.8379, 0.5279, 0.9024], ["O", 0.3012, 0.6697, 0.6515], ["Tm", 0.0286, 0.1387, 0.7413], ["O", 0.8533, 0.1566, 0.7197], ["N", 0.5065, 0.7476, 0.7776], ["Tm", 0.8662, 0.7834, 0.8645], ["O", 0.6448, 0.909, 0.8904], ["Tm", 0.3443, 0.4072, 0.6825], ["N", 0.3334, 0.4218, 0.8842], ["N", 0.9441, 0.5021, 0.7815], ["Tm", 0.6904, 0.5162, 0.9371], ["O", 0.6414, 0.6194, 0.8647], ["O", 0.9737, 0.9323, 0.7178], ["O", 0.2773, 0.0504, 0.7257], ["N", 0.4916, 0.5191, 0.959], ["O", 0.7027, 0.3244, 0.7132], ["Tm", 0.7709, 0.4747, 0.8084], ["Tm", 0.4974, 0.2169, 0.7352], ["O", 0.6845, 0.1664, 0.907], ["O", 0.9953, 0.3401, 0.8253], ["O", 0.495, 0.9983, 0.9637], ["Si", 0.4292, 0.2687, 0.808], ["O", 0.1533, 0.8428, 0.6535], ["O", 0.9246, 0.5949, 0.7126], ["Si", 0.9827, 0.5944, 0.8802], ["O", 0.5172, 0.3348, 0.9125], ["O", 0.2633, 0.7995, 0.7136], ["O", 0.3403, 0.1721, 0.9632], ["O", 0.9773, 0.4678, 0.6506], ["O", 0.421, 0.9823, 0.7627], ["O", 0.338, 0.8339, 0.8161], ["O", 0.4075, 0.6799, 0.9205], ["Tm", 0.4785, 0.1308, 0.9325], ["Tm", 0.1034, 0.7286, 0.8064], ["Si", 0.6123, 0.0375, 0.8822], ["O", 0.8277, 0.6809, 0.6538], ["N", 0.9294, 0.6122, 0.8441], ["Tm", 0.0932, 0.6418, 0.6808], ["O", 0.6364, 0.8293, 0.6516], ["Si", 0.4862, 0.6771, 0.9519], ["O", 0.0478, 0.3266, 0.7668], ["O", 0.3408, 0.666, 0.9694], ["O", 0.9689, 0.2074, 0.9041], ["O", 0.4267, 0.66, 0.833], ["Tm", 0.9091, 0.7355, 0.7432], ["Tm", 0.9125, 0.3968, 0.7349], ["O", 0.8214, 0.1531, 0.6502], ["Tm", 0.6615, 0.1685, 0.6755], ["Tm", 0.4795, 0.6726, 0.8784], ["O", 0.1811, 0.3486, 0.6484], ["Tm", 0.8913, 0.3356, 0.9271], ["O", 0.2045, 0.5796, 0.7976], ["O", 0.8782, 0.8624, 0.9069], ["O", 0.6304, 0.8454, 0.714], ["O", 0.5465, 0.258, 0.7857], ["Tm", 0.6324, 0.9903, 0.7447], ["O", 0.0763, 0.1438, 0.8406], ["O", 0.4947, 0.9943, 0.651], ["Si", 0.2758, 0.9078, 0.7405], ["O", 0.0159, 0.5055, 0.9617], ["Tm", 0.2534, 0.9817, 0.8704], ["O", 0.175, 0.8205, 0.9622], ["Tm", 0.6271, 0.6863, 0.8116], ["O", 0.5295, 0.0419, 0.7109], ["O", 0.266, 0.1889, 0.7949], ["O", 0.7677, 0.6418, 0.7836], ["Tm", 0.0079, 0.277, 0.6771], ["O", 0.5206, 0.5017, 0.6522], ["Si", 0.1101, 0.0707, 0.8123], ["O", 0.0756, 0.4552, 0.7047], ["O", 0.9884, 0.0348, 0.7868], ["O", 0.7147, 0.0989, 0.7872], ["O", 0.1326, 0.825, 0.7624], ["O", 0.7263, 0.6722, 0.7142], ["Tm", 0.8097, 0.9982, 0.9303], ["O", 0.6744, 0.3352, 0.9613], ["Tm", 0.8516, 0.0942, 0.8215], ["Tm", 0.1964, 0.6592, 0.9345], ["O", 0.1729, 0.3427, 0.9627], ["O", 0.9868, 0.0045, 0.6529], ["O", 0.2391, 0.0724, 0.9093], ["O", 0.6627, 0.0882, 0.8472], ["O", 0.0859, 0.7762, 0.891], ["Tm", 0.1644, 0.026, 0.6818], ["O", 0.1199, 0.9326, 0.8264], ["O", 0.4887, 0.4007, 0.7177], ["O", 0.7867, 0.8745, 0.8323], ["O", 0.4385, 0.983, 0.8863], ["N", 0.0773, 0.5161, 0.8928], ["Tm", 0.4509, 0.8139, 0.6837], ["O", 0.3866, 0.5994, 0.7039], ["O", 0.8367, 0.1721, 0.9622], ["O", 0.8586, 0.6866, 0.9625], ["Si", 0.0445, 0.4267, 0.7935], ["Tm", 0.3019, 0.311, 0.9317], ["Tm", 0.519, 0.0509, 0.8085], ["O", 0.3256, 0.1793, 0.6531], ["Tm", 0.4986, 0.3887, 0.8691], ["O", 0.99, 0.0083, 0.9623], ["Tm", 0.5317, 0.6297, 0.7355], ["Tm", 0.6996, 0.4996, 0.6853], ["O", 0.4253, 0.1766, 0.8383], ["Tm", 0.7969, 0.8544, 0.6832], ["Si", 0.3747, 0.7075, 0.8032]]}, "definitions": "The barrier for holes is the channel's valence edge less the insulator's, and that for electrons is the insulator's conduction edge less the channel's. By our own rule, the glass's valence edge passes over one filled level for every 20 anions, which in oxides usually puts it 0.2 to 0.7 eV under the highest, and with nitrogen can put it further. Its conduction edge passes over up to as many empty levels that are spread over fewer than ten atoms.", "run_times": ["r²SCAN and HSE06 on the channel's crystal in our DFT code (8 atoms): 8 s on 16 vCPUs (Intel Xeon).", "melt, quench and vibrations of the glass with PET-MAD, 6 runs (101 atoms): 1,904 to 4,899 s each on 4 vCPUs (AMD EPYC).", "r²SCAN relaxation of the glass in our DFT code, 6 runs (101 atoms): 427 to 853 s each on 16 vCPUs (Intel Xeon).", "levels of the glass in our DFT code, once with HSE06 and twice with dielectric-dependent PBE0, 6 runs (101 atoms): 303 to 418 s each on 16 vCPUs (Intel Xeon).", "melt and quench of the insulator on the channel with PET-MAD, 10 runs (278 atoms): 1,400 to 1,876 s each on 16 vCPUs (AMD EPYC).", "r²SCAN relaxation of the stack in our DFT code, 10 runs (374 atoms): 237 to 571 s each on 16 vCPUs (Intel Xeon)."]}